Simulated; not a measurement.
{"formula": "Yb2Ti2O7", "space_group": "Fd-3m", "property": "the elastic constants, and the bulk, shear and Young's moduli", "method": {"name": "small strains, starting from the crystal as relaxed in PBE+D3", "program": "our DFT code", "run_in": "PBE+D3", "as_run": ["Our DFT code strained the relaxed crystal, in PBE+D3."], "in_general": "The cell is strained slightly along each independent direction, its atoms are relaxed, and the elastic constants are read from the stresses, in the ground state's own method and magnetic order. The moduli are Hill's means for a dense polycrystal at 0 K. They say how a perfect crystal gives at first, and nothing of when it yields or breaks. Our DFT code, VASP or ABINIT gives the forces and stresses, and our own scripts fit the constants to them. Outside our DFT code they also relax the atoms, and they correct VASP's stress for its cutoff.", "caveats": ["The ground state's runs didn't search the filling of the open d or f shell, so a state of lower energy, perhaps with a gap, may have been missed."]}, "notes": ["Our DFT code strained the relaxed crystal, in PBE+D3."], "values": {"bulk_modulus_in_GPa": 182, "shear_modulus_in_GPa": 97, "Young's_modulus_in_GPa": 248}, "structure": {"origin_choice": 2, "cell": {"a": 10.05}, "sites": [["Yb", "16c", 0, 0, 0], ["Ti", "16d", 0.5, 0.5, 0.5], ["O", "8a", 0.125, 0.125, 0.125], ["O", "48f", 0.4193, 0.125, 0.125]], "relaxed_in": "PBE+D3", "starting_structure": "a measured one from the Crystallography Open Database"}, "notes_on_the_results": {"notes": ["Elastic constants in GPa (atoms relaxed under strains of about 2%): C₁₁ = 323, C₁₂ = 111, C₄₄ = 91.8.", "A polycrystal, by Hill's mean: bulk modulus 182 GPa, shear modulus 97.2 GPa, Young's modulus 248 GPa, Poisson's ratio 0.27."]}, "run_times": {"this_calculation": ["Our DFT code, PBE+D3 relaxation in a fixed cell for the elastic constants, 3 runs (22 atoms, 10×10×10 k-mesh, spin-polarised): from 68 s (2 steps) to 5.5 min (5 steps) on 16 vCPUs, summing to 12 min."]}}